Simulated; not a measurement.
{"series": "Ions by the loss of NMe2 from Te(NMe2)X, in the gas", "what_changes": "the ligand X", "about": "These values are gathered from the members' own records, and the series may have further members that aren't given here. A pair of members is compared in the methods that have both. The methods disagree on it if two put it in opposite orders, each by more than any stated margin, and it's otherwise too close to tell if one is within that margin. Signs are counted likewise. A percentage is null where the mean size is within the margin. Agreement between methods doesn't show that they're right.", "quantities": [{"quantity": "the threshold at 0 K of dissociative attachment, with the electron on what is lost, in eV", "methods_and_checks": ["A threshold is the least energy that an electron has to bring for the parts at rest, with no barrier or resonance calculated, and a negative one means that the step gives out energy. Single points in PySCF, in a triple-zeta basis with diffuse functions (quadruple zeta for CCSD(T)), on ωB97X-D3(BJ) structures, with a shared spin–orbit shift and, unless the value is vertical, zero-point energy. A member may never have been made. Each ion has the lowest form that any start reached. Other isomers weren't searched for, and may lie lower. Thresholds of attachment aren't checked against measurements."], "members": [{"member": "e⁻ + TeH(NMe2) → TeH + NMe2⁻ (X = H)", "ωB97M-V": 1.15, "PBE0-D3(BJ)": 1.19, "r²SCAN-D4": 1.04, "B2GP-PLYP-D3(BJ)": 1.21, "CCSD(T)": 1.19}, {"member": "e⁻ + TeCl(NMe2) → TeCl + NMe2⁻ (X = Cl)", "ωB97M-V": 1.45, "PBE0-D3(BJ)": 1.5, "r²SCAN-D4": 1.39, "B2GP-PLYP-D3(BJ)": 1.55, "CCSD(T)": 1.52}, {"member": "e⁻ + Te(NMe2)2 → Te(NMe2) + NMe2⁻ (X = NMe2, dimethylamido)", "ωB97M-V": 1.26, "PBE0-D3(BJ)": 1.24, "r²SCAN-D4": 1.07, "B2GP-PLYP-D3(BJ)": 1.28, "CCSD(T)": 1.34}, {"member": "e⁻ + Te(NMe2)(OH) → Te(OH) + NMe2⁻ (X = OH, hydroxo)", "ωB97M-V": 1.47, "PBE0-D3(BJ)": 1.5, "r²SCAN-D4": 1.37, "B2GP-PLYP-D3(BJ)": 1.54, "CCSD(T)": 1.53}], "agreement": {"margin": 0.05, "all methods": {"on_each_member's_sign": {"agree": 4, "disagree": 0}, "on_each_pair's_order": {"agree": 4, "disagree": 0, "too_close_to_tell": 2}}, "PBE0-D3(BJ) against ωB97M-V": {"on_each_member's_sign": {"agree": 4, "disagree": 0}, "on_each_pair's_order": {"agree": 4, "disagree": 0, "too_close_to_tell": 2}, "mean_difference": 0.025, "mean_absolute_difference_as_percent_of_the_mean_size": 2.6, "mean_absolute_difference_in_changes_between_members_as_percent_of_their_mean_size": 19.1}, "r²SCAN-D4 against ωB97M-V": {"on_each_member's_sign": {"agree": 4, "disagree": 0}, "on_each_pair's_order": {"agree": 4, "disagree": 0, "too_close_to_tell": 2}, "mean_difference": -0.115, "mean_absolute_difference_as_percent_of_the_mean_size": 8.6, "mean_absolute_difference_in_changes_between_members_as_percent_of_their_mean_size": 34.8}, "B2GP-PLYP-D3(BJ) against ωB97M-V": {"on_each_member's_sign": {"agree": 4, "disagree": 0}, "on_each_pair's_order": {"agree": 5, "disagree": 0, "too_close_to_tell": 1}, "mean_difference": 0.0625, "mean_absolute_difference_as_percent_of_the_mean_size": 4.7, "mean_absolute_difference_in_changes_between_members_as_percent_of_their_mean_size": 21.7}, "CCSD(T) against ωB97M-V": {"on_each_member's_sign": {"agree": 4, "disagree": 0}, "on_each_pair's_order": {"agree": 5, "disagree": 0, "too_close_to_tell": 1}, "mean_difference": 0.0625, "mean_absolute_difference_as_percent_of_the_mean_size": 4.7, "mean_absolute_difference_in_changes_between_members_as_percent_of_their_mean_size": 11.3}}}, {"quantity": "the threshold at 0 K of dissociative ionisation, in eV", "methods_and_checks": ["A threshold is the least energy that an electron has to bring for the parts at rest, with no barrier or resonance calculated, and a negative one means that the step gives out energy. Single points in PySCF, in a triple-zeta basis with diffuse functions (quadruple zeta for CCSD(T)), on ωB97X-D3(BJ) structures, with a shared spin–orbit shift and, unless the value is vertical, zero-point energy. A member may never have been made. Each ion has the lowest form that any start reached. Other isomers weren't searched for, and may lie lower. The check that follows covers only the members that are marked as within it. On 16 measured thresholds of dissociative ionisation (of halomethanes, three hydrides and three carbonyls), ωB97M-V is off by a mean of 0.25 eV (2.1%), which passes the limit of 3% that was set beforehand, as do its trends."], "members": [{"member": "e⁻ + TeH(NMe2) → TeH⁺ + NMe2 + 2 e⁻ (X = H)", "ωB97M-V": 10.68, "PBE0-D3(BJ)": 10.64, "r²SCAN-D4": 10.5, "B2GP-PLYP-D3(BJ)": 10.65, "CCSD(T)": 10.7}, {"member": "e⁻ + TeCl(NMe2) → TeCl⁺ + NMe2 + 2 e⁻ (X = Cl)", "ωB97M-V": 10.81, "PBE0-D3(BJ)": 10.73, "r²SCAN-D4": 10.57, "B2GP-PLYP-D3(BJ)": 10.82, "CCSD(T)": 10.88}, {"member": "e⁻ + Te(NMe2)2 → Te(NMe2)⁺ + NMe2 + 2 e⁻ (X = NMe2, dimethylamido)", "note": "In ωB97M-V, Te(NMe2)⁺ is a mixture of spins (⟨S²⟩ is 0.24, against 0.00 for a pure singlet), and no energy is corrected for that.", "ωB97M-V": 9.25, "PBE0-D3(BJ)": 9.13, "r²SCAN-D4": 8.92, "B2GP-PLYP-D3(BJ)": 9.15, "CCSD(T)": 9.19}, {"member": "e⁻ + Te(NMe2)(OH) → Te(OH)⁺ + NMe2 + 2 e⁻ (X = OH, hydroxo)", "ωB97M-V": 10.55, "PBE0-D3(BJ)": 10.48, "r²SCAN-D4": 10.31, "B2GP-PLYP-D3(BJ)": 10.54, "CCSD(T)": 10.62}], "agreement": {"margin": 0.05, "all methods": {"on_each_member's_sign": {"agree": 4, "disagree": 0}, "on_each_pair's_order": {"agree": 6, "disagree": 0}}, "PBE0-D3(BJ) against ωB97M-V": {"on_each_member's_sign": {"agree": 4, "disagree": 0}, "on_each_pair's_order": {"agree": 6, "disagree": 0}, "mean_difference": -0.0775, "mean_absolute_difference_as_percent_of_the_mean_size": 0.8, "mean_absolute_difference_in_changes_between_members_as_percent_of_their_mean_size": 5.2}, "r²SCAN-D4 against ωB97M-V": {"on_each_member's_sign": {"agree": 4, "disagree": 0}, "on_each_pair's_order": {"agree": 6, "disagree": 0}, "mean_difference": -0.248, "mean_absolute_difference_as_percent_of_the_mean_size": 2.4, "mean_absolute_difference_in_changes_between_members_as_percent_of_their_mean_size": 9.4}, "B2GP-PLYP-D3(BJ) against ωB97M-V": {"on_each_member's_sign": {"agree": 4, "disagree": 0}, "on_each_pair's_order": {"agree": 6, "disagree": 0}, "mean_difference": -0.0325, "mean_absolute_difference_as_percent_of_the_mean_size": 0.4, "mean_absolute_difference_in_changes_between_members_as_percent_of_their_mean_size": 7.3}, "CCSD(T) against ωB97M-V": {"on_each_member's_sign": {"agree": 4, "disagree": 0}, "on_each_pair's_order": {"agree": 6, "disagree": 0}, "mean_difference": 0.025, "mean_absolute_difference_as_percent_of_the_mean_size": 0.5, "mean_absolute_difference_in_changes_between_members_as_percent_of_their_mean_size": 9.1}}}, {"quantity": "the threshold at 0 K of dissociative attachment, with the electron on what remains, in eV", "methods_and_checks": ["A threshold is the least energy that an electron has to bring for the parts at rest, with no barrier or resonance calculated, and a negative one means that the step gives out energy. Single points in PySCF, in a triple-zeta basis with diffuse functions (quadruple zeta for CCSD(T)), on ωB97X-D3(BJ) structures, with a shared spin–orbit shift and, unless the value is vertical, zero-point energy. A member may never have been made. Each ion has the lowest form that any start reached. Other isomers weren't searched for, and may lie lower. Thresholds of attachment aren't checked against measurements."], "members": [{"member": "e⁻ + TeH(NMe2) → TeH⁻ + NMe2 (X = H)", "ωB97M-V": -0.36, "PBE0-D3(BJ)": -0.4, "r²SCAN-D4": -0.55, "B2GP-PLYP-D3(BJ)": -0.27, "CCSD(T)": -0.3}, {"member": "e⁻ + TeCl(NMe2) → TeCl⁻ + NMe2 (X = Cl)", "ωB97M-V": -0.38, "PBE0-D3(BJ)": -0.36, "r²SCAN-D4": -0.45, "B2GP-PLYP-D3(BJ)": -0.26, "CCSD(T)": -0.29}, {"member": "e⁻ + Te(NMe2)2 → Te(NMe2)⁻ + NMe2 (X = NMe2, dimethylamido)", "ωB97M-V": 0.12, "PBE0-D3(BJ)": 0.11, "r²SCAN-D4": -0.05, "B2GP-PLYP-D3(BJ)": 0.2, "CCSD(T)": 0.18}, {"member": "e⁻ + Te(NMe2)(OH) → Te(OH)⁻ + NMe2 (X = OH, hydroxo)", "ωB97M-V": 0.16, "PBE0-D3(BJ)": 0.15, "r²SCAN-D4": 0.04, "B2GP-PLYP-D3(BJ)": 0.26, "CCSD(T)": 0.23}], "agreement": {"margin": 0.05, "all methods": {"on_each_member's_sign": {"agree": 2, "disagree": 0, "too_close_to_tell": 2}, "on_each_pair's_order": {"agree": 4, "disagree": 0, "too_close_to_tell": 2}}, "PBE0-D3(BJ) against ωB97M-V": {"on_each_member's_sign": {"agree": 4, "disagree": 0}, "on_each_pair's_order": {"agree": 4, "disagree": 0, "too_close_to_tell": 2}, "mean_difference": -0.01, "mean_absolute_difference_as_percent_of_the_mean_size": 7.8, "mean_absolute_difference_in_changes_between_members_as_percent_of_their_mean_size": 8.6}, "r²SCAN-D4 against ωB97M-V": {"on_each_member's_sign": {"agree": 2, "disagree": 0, "too_close_to_tell": 2}, "on_each_pair's_order": {"agree": 4, "disagree": 0, "too_close_to_tell": 2}, "mean_difference": -0.138, "mean_absolute_difference_as_percent_of_the_mean_size": 53.9, "mean_absolute_difference_in_changes_between_members_as_percent_of_their_mean_size": 19.5}, "B2GP-PLYP-D3(BJ) against ωB97M-V": {"on_each_member's_sign": {"agree": 4, "disagree": 0}, "on_each_pair's_order": {"agree": 4, "disagree": 0, "too_close_to_tell": 2}, "mean_difference": 0.0975, "mean_absolute_difference_as_percent_of_the_mean_size": 38.2, "mean_absolute_difference_in_changes_between_members_as_percent_of_their_mean_size": 6.2}, "CCSD(T) against ωB97M-V": {"on_each_member's_sign": {"agree": 4, "disagree": 0}, "on_each_pair's_order": {"agree": 4, "disagree": 0, "too_close_to_tell": 2}, "mean_difference": 0.07, "mean_absolute_difference_as_percent_of_the_mean_size": 27.5, "mean_absolute_difference_in_changes_between_members_as_percent_of_their_mean_size": 4.8}}}]}